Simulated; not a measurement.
{"formula": "MoPd7", "space_group": "I4/mmm", "property": "relaxed structure and formation energy", "method": {"name": "r²SCAN", "program": "dft", "known_error": "On alloys and other crystals with few anions or none in our tests, it missed measured formation enthalpies by 0.05 eV per atom and volumes by 1.5% on average. Its competing phases and elements may have used any of our builds. Put on one zero, their energies agreed within 0.13 meV per atom in nine of ten, but about one magnetic run in fifty ended in another state."}, "notes": ["A learned potential took the relaxation's first steps, and DFT finished it. No distortion of lower symmetry was looked for, except any that an order of spins or orbitals brings, so the crystal may be unstable against one.", "The hull is built from a list of measured and predicted phases of these elements, in the same method. Most of those were relaxed by a learned potential and then loosely by DFT, which in a few left the potential's cell as it was.", "In our tests the cohesive energies of 22 transition metals missed by 0.4 eV per atom on average, and a compound carries its elements' errors in proportion.", "The states at the Fermi level are averaged over about 0.1 eV.", "A label such as Pd1 counts that element's sites, in the structure's order.", "The formation energy is relative to bcc Mo and fcc Pd (ferromagnetic in r²SCAN, unlike the real metal; the moments lower that metal by about 10 meV per Pd atom).", "Our list of phases has no other structure of this formula, so none was compared.", "r²SCAN can give a metal moments that are too large, or that the real one lacks, and can choose the wrong order."], "caution": "Some of these results are doubtful; see the notes after them.", "structure": {"cell": {"a": 3.922, "c": 15.501}, "sites": [["Mo", "2a", 0, 0, 0], ["Pd", "2b", 0, 0, 0.5], ["Pd", "4e", 0, 0, 0.2513], ["Pd", "8g", 0, 0.5, 0.1206]], "relaxed_in": "r²SCAN", "before_relaxation": {"source": "a calculated one from the Alexandria database", "space_group": "I4/mmm", "cell": {"a": 3.958, "c": 15.657}, "sites": [["Mo", "2a", 0, 0, 0], ["Pd", "2b", 0, 0, 0.5], ["Pd", "4e", 0, 0, 0.2514], ["Pd", "8g", 0, 0.5, 0.1205]]}}, "values": {"formation_energy_eV_per_atom": -0.055, "energy_above_hull_meV_per_atom": 35, "cohesive_energy_eV_per_atom": 4.35, "band_gap_eV": 0.0, "states_at_fermi_level_per_eV_per_atom": 0.78, "unenhanced_sommerfeld_coefficient_mJ_per_K2_per_mol_of_atoms": 1.84, "density_g_per_cm3": 11.71, "volume_Å3_per_atom": 14.9, "magnetic_order": "antiferromagnetic", "kind_of_order_is_decided_in_this_method": false, "net_moment_μB_per_formula_unit": 0.0, "dimensions_of_bonding": 3, "is_polar": false, "nearest_neighbours_Å": {"Mo–Pd": 2.71, "Pd–Pd": 2.71}, "neighbours": {"Mo": "12 Pd (8 at 2.71 and 4 at 2.77 Å) [cuboctahedron]", "Pd1": "8 Pd at 2.71 Å and 4 Mo at 2.77 Å [cuboctahedron]", "Pd2": "12 Pd (4 at 2.77, 4 at 2.79 and 4 at 2.82 Å) [cuboctahedron]", "Pd3": "2 Mo at 2.71 Å and 10 Pd at 2.71 to 2.82 Å [cuboctahedron]"}, "shortest_distances_of_other_pairs_Å": {"Mo–Mo": 3.92}, "lowest_mixture_of_other_formulas": [{"formula": "MoPd8", "space_group": "I4/mmm", "share_of_atoms": 0.938, "formation_energy_eV_per_atom": -0.092, "structure_is_from": "Alexandria"}, {"formula": "MoPd2", "space_group": "Immm", "share_of_atoms": 0.062, "formation_energy_eV_per_atom": -0.079, "structure_is_from": "the Materials Project"}], "energy_above_that_mixture_meV_per_atom": 35}, "notes_on_the_results": {"notes": ["The relaxed crystal is itself among the listed phases, one from Alexandria.", "The magnetic order is undecided, since the lowest states are too close to rank with confidence."]}, "run_times": {"relaxation_and_ground_state": ["The learned potential PET-MAD, first guess at the structure, which DFT may not use (8 atoms): 11 s on 4 vCPUs (AMD EPYC).", "r²SCAN single point, 8 runs: from 7 s (8 atoms, 243 k-points, light settings) to 36 s (16 atoms, 196 k-points, spin-polarised, light settings) on 4 vCPUs (AMD EPYC), summing to 2.4 min.", "r²SCAN single point, 3 runs (spin-polarised): from 15 s (16 atoms, 200 k-points, light settings) to 2.2 min (32 atoms, 144 k-points, light settings) on 16 vCPUs (AMD EPYC), summing to 3.0 min.", "r²SCAN relaxation (8 atoms, 400 k-points, spin-polarised, 5 steps): 10 s on 16 vCPUs (AMD EPYC).", "r²SCAN single point (16 atoms, 288 k-points, spin-polarised, light settings): 54 s on 16 vCPUs (AMD EPYC).", "r²SCAN single point with band energies (16 atoms, 400 k-points, bands at 168 k-points, spin-polarised): 63 s on 16 vCPUs (AMD EPYC).", "Together these used 92 vCPU-minutes."]}}